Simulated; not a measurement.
{"formula": "LiNbFeGe", "space_group": "F-43m", "property": "effective masses", "method": {"name": "r²SCAN without spin–orbit coupling or phonons, as the bare bands' conductivity masses, averaged over each edge's carriers at 300 K", "program": "The DFT code and BoltzTraP2 26.3.1", "known_error": "We have no test on the edges of a gap that may lie between d levels, whose masses depend strongly on the functional."}, "notes": ["The distance to the next band is the least at one k-point, among the states within 0.1 eV of the edge.", "Spin–orbit coupling splits a degenerate valence top, and in our tests on nine cubic crystals made the holes' density-of-states mass 1.8 times lighter.", "The remaining notes are on the crystal's structure and ground state.", "r²SCAN puts the magnetic metals Cr, Fe and Co too low in energy beside many of their compounds, so one that has been made can seem unstable, most of all where that element is among its competing phases.", "In an intermetallic compound, boride, carbide or silicide of a transition metal, the gap in r²SCAN can be too wide as well as too narrow."], "values": {"electron_mass_mₑ": 0.41, "electron_density_of_states_mass_mₑ": 0.85, "effective_density_of_conduction_states_at_300_K_per_cm3": 2e+19, "conduction_bottom_at": "X", "distance_to_the_next_conduction_band_eV": 0.52, "hole_mass_mₑ": 0.89, "hole_density_of_states_mass_mₑ": 3.7, "effective_density_of_valence_states_at_300_K_per_cm3": 1.8e+20, "valence_top_at": "L", "distance_to_the_next_valence_band_eV": 0.0}, "structure": {"cell": {"a": 5.865}, "sites": [["Li", "4a", 0, 0, 0], ["Nb", "4c", 0.25, 0.25, 0.25], ["Fe", "4b", 0.5, 0.5, 0.5], ["Ge", "4d", 0.75, 0.75, 0.75]], "relaxed_in": "r²SCAN", "starting_structure": "a calculated one from the Open Quantum Materials Database"}, "ground_state": {"method": "r²SCAN", "program": "dft", "energy_above_hull_meV_per_atom": 132, "magnetic_order": "none"}, "notes_on_the_results": {"notes": ["Two bands meet at the valence top, to within 5 meV."]}, "run_times": {"this_property": ["r²SCAN single point with band energies, 6 runs (4 atoms, 6×6×6 k-mesh): from 3 s (bands at 45 k-points) to 20 s (bands at 320 k-points) on 4 vCPUs (Intel Xeon), summing to 73 s.", "BoltzTraP2, band interpolation and Boltzmann transport (4 atoms, 3 bands, 452 irreducible k-points): 29 s on 4 vCPUs (AMD EPYC).", "Together these used 6.8 vCPU-minutes."]}}